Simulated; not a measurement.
{"title": "The residual resistivity of RuAl (CsCl type) with H between the sites, 2.8 for each 100 of all its sites", "composition, at.%": {"Ru": 48.6, "Al": 48.6, "H": 2.8}, "the perfect crystal": "RuAl (CsCl type), Pm-3m (221)", "series": ["The residual resistivity of RuAl (CsCl type) with H between the sites", "The residual resistivity of RuAl (CsCl type) with defects, about 3 for each 100 of all the crystal's sites", "The residual resistivity of conductors with H between the sites, about 3 for each 100 of all the crystal's sites"], "method": "The Kubo–Greenwood formula, summed by our own script on the levels and velocities of plane-wave PAW DFT in VASP 6.6.1, in r²SCAN, PBEsol and LDA, all on structures that PBEsol relaxed at 400 eV on 2×2×2 k-points. Each method has one self-consistent run on each cell, on 8 other inequivalent k-points, at 400 eV, with a Gaussian smearing of 0.1 eV and the PBE PAW datasets H, Al and Ru. The runs have no spin, and no moments were tried. A periodic cell conducts perfectly by itself, so each one's conductivity, as a mean over directions, was summed with an added scattering rate η of 0.1 to 0.5 eV (a Lorentzian's half width), and fitted to 1/(ρ + aη) + cη. The result is the cells' mean ρ, and the extrapolation is our own. The atoms are at rest, so it leaves out phonons, as well as grain boundaries, surfaces, spin–orbit coupling and localisation beyond the cell.", "structures found by": "Three supercells of different shapes each had 106 Ru and 106 Al sites. In each, 6 H atoms were put at random, but at least 2.1 Å apart, on images of one place. That place is the lowest that the learned potential PET-MAD found for a lone one, by relaxing it from 4 holes and points between neighbours. Each cell was shaken and relaxed on PET-MAD, and PBEsol then relaxed its atoms and its cell. The disorder is frozen in, and wasn't annealed. We didn't calculate whether the crystal would hold so much, or would hold it in this form, so a real film may instead have other defects, clusters or a second phase.", "our tests": "We compared about 680 of our results with about 3 defects for each 100 sites, in PBEsol, with the dilute limit by another method and program, which they needn't match exactly. In hosts with ample carriers, about 530 defects with no spin gave a median of 0.99 times that limit, with four fifths between 0.78 and 1.22 times, and all between 0.3 and 2.5. Another 70 weak scatterers, whose limit is under 5 µΩ·cm, gave 0.8 to 2.3 times, and 34 that were run with spin 0.2 to 1.9. In semimetals and other hosts with few carriers, 46 gave 0.1 to 3.3 times. That leaves out the cases that we call unresolved and ten whose guests lay in another place, and no larger amount was compared. The functionals share these errors, so their spread is no bound on them.", "lab check": "This method narrowly passed its lab check on crystals. r²SCAN (or PBEsol, for three with moments) was off by a factor of 1.32 on average, where our limit for passing is 1.35, against the measured residual resistivities of 21 crystals with 2 to 26% of vacancies or solutes. It gave 0.6 to 1.3 times the measured value, but 3.5 times for one nitride whose perfect crystal is unstable. It put in the right order all ten pairs that differ only in amount, and whose measured values differ by over 20%. None had interstitials or exchanged atoms, and none was of NiAl, TiN, Ru, Mo, Rh or Ir.", "doubts": ["The perfect crystal should give zero, but gives 0.22 µΩ·cm in r²SCAN, 0.24 µΩ·cm in PBEsol and 0.24 µΩ·cm in LDA, as the fit can take low transitions between a crystal's own bands for scattering. This value may be too high by about as much.", "Some of these results are doubtful; see the notes after them."], "the methods' range, as % of their mean": 0, "the first cell": {"vectors, Å": [[-0.003, -11.931, 5.972], [2.983, -5.966, -11.946], [14.92, 2.987, 2.986]], "atoms, Å": [["H", 13.43, -2.99, 2.39], ["H", 2.98, -10.43, -3.6], ["H", 7.47, -0.66, 0.0], ["H", 17.25, -13.42, -2.98], ["H", 11.92, -10.44, 6.58], ["H", 5.98, -4.48, -9.49], ["Al", 4.48, -10.44, -7.46], ["Al", 4.41, -16.4, -4.51], ["Al", 4.49, -13.41, -4.48], ["Al", 4.47, -13.42, -1.46], ["Al", 4.57, -10.44, -4.53], ["Al", 4.49, -10.44, -1.49], ["Al", 4.47, -10.43, 1.49], ["Al", 4.47, -10.43, 4.47], ["Al", 4.45, -7.48, -7.44], ["Al", 4.49, -7.45, -4.49], ["Al", 4.49, -7.44, -1.48], ["Al", 4.48, -7.45, 1.49], ["Al", 4.48, -7.46, 4.47], ["Al", 4.46, -4.47, -7.46], ["Al", 4.47, -4.48, -4.49], ["Al", 4.48, -4.47, -1.49], ["Al", 4.48, -4.47, 1.49], ["Al", 7.46, -10.45, -7.46], ["Al", 4.47, -13.42, 1.49], ["Al", 4.47, -1.5, -1.5], ["Al", 4.49, -1.5, 1.49], ["Al", 7.53, -16.39, -4.52], ["Al", 7.47, -13.42, -4.49], ["Al", 7.48, -13.4, -1.47], ["Al", 7.46, -10.44, -4.48], ["Al", 7.46, -10.44, -1.49], ["Al", 7.46, -10.43, 1.49], ["Al", 7.46, -10.43, 4.46], ["Al", 7.49, -7.47, -7.45], ["Al", 7.46, -7.45, -4.48], ["Al", 7.46, -7.45, -1.49], ["Al", 7.46, -7.45, 1.49], ["Al", 7.46, -7.45, 4.47], ["Al", 10.44, -13.42, -4.48], ["Al", 7.47, -4.47, -7.45], ["Al", 7.46, -4.48, -4.49], ["Al", 7.46, -4.47, -1.5], ["Al", 7.46, -4.47, 1.5], ["Al", 10.44, -10.44, -7.46], ["Al", 7.46, -13.42, 1.48], ["Al", 7.46, -1.55, -1.61], ["Al", 7.46, -1.54, 1.6], ["Al", 10.44, -7.47, -7.46], ["Al", 10.44, -16.39, -4.47], ["Al", 10.43, -13.41, -1.48], ["Al", 10.44, -10.44, -4.48], ["Al", 10.44, -10.44, -1.5], ["Al", 10.45, -10.43, 1.49], ["Al", 10.43, -10.42, 4.44], ["Al", 10.44, -7.46, -4.48], ["Al", 10.43, -7.46, -1.5], ["Al", 10.44, -7.45, 1.49], ["Al", 10.41, -7.44, 4.46], ["Al", 13.41, -13.42, -4.48], ["Al", 10.44, -4.47, -7.46], ["Al", 10.45, -4.48, -4.49], ["Al", 10.44, -4.47, -1.49], ["Al", 10.44, -4.48, 1.47], ["Al", 10.43, -4.49, 4.49], ["Al", 10.45, -1.49, -4.48], ["Al", 10.42, -1.52, -1.52], ["Al", 10.43, -1.49, 1.5], ["Al", 13.42, -7.43, -7.45], ["Al", 10.35, 1.51, 1.57], ["Al", 13.43, -13.42, -1.49], ["Al", 13.42, -10.44, -4.49], ["Al", 13.42, -10.44, -1.5], ["Al", 13.41, -10.43, 1.5], ["Al", 13.43, -10.43, 4.46], ["Al", 13.42, -7.45, -4.48], ["Al", 13.42, -7.46, -1.5], ["Al", 13.42, -7.45, 1.49], ["Al", 13.44, -7.44, 4.46], ["Al", 13.38, -7.45, 7.36], ["Al", 13.42, -4.47, -7.47], ["Al", 13.41, -4.47, -4.48], ["Al", 13.42, -4.47, -1.49], ["Al", 13.42, -4.57, 1.44], ["Al", 13.43, -4.48, 4.49], ["Al", 16.4, -10.43, -4.5], ["Al", 13.42, -1.49, -4.48], ["Al", 13.44, -1.5, -1.51], ["Al", 13.44, -1.39, 1.45], ["Al", 13.42, -1.48, 4.49], ["Al", 13.52, 1.49, 1.52], ["Al", 16.41, -4.47, -7.46], ["Al", 16.35, -13.42, -1.38], ["Al", 16.39, -10.44, -1.49], ["Al", 16.39, -10.45, 1.51], ["Al", 1.5, -13.42, 1.48], ["Al", 16.41, -7.46, -4.48], ["Al", 16.31, -7.47, -1.55], ["Al", 1.48, -10.44, -1.48], ["Al", 1.49, -10.43, 1.49], ["Al", 1.5, -10.44, 4.47], ["Al", 16.42, -4.47, -4.48], ["Al", 16.4, -4.47, -1.5], ["Al", 1.48, -7.45, -1.49], ["Al", 1.51, -7.47, 1.51], ["Al", 4.49, -13.41, -7.48], ["Al", 16.41, -1.49, -4.48], ["Al", 1.49, -4.48, -4.48], ["Al", 1.5, -4.46, -1.5], ["Al", 1.51, -4.46, 1.52], ["Al", 1.52, -1.5, -1.51], ["Al", 4.48, -7.47, -10.44], ["Ru", 0.0, -5.96, 2.98], ["Ru", 0.02, -0.04, 0.0], ["Ru", 2.99, -14.85, -5.98], ["Ru", 2.98, -14.9, -2.98], ["Ru", 2.98, -11.93, -5.97], ["Ru", 2.98, -11.98, -2.97], ["Ru", 2.98, -11.92, 0.0], ["Ru", 2.98, -11.93, 2.98], ["Ru", 2.98, -8.95, -8.95], ["Ru", 2.98, -8.96, -5.96], ["Ru", 2.99, -8.88, -2.97], ["Ru", 2.99, -8.95, 0.0], ["Ru", 2.99, -8.95, 2.99], ["Ru", 2.99, -5.97, -8.95], ["Ru", 2.98, -5.96, -5.97], ["Ru", 2.99, -5.97, -2.99], ["Ru", 2.98, -5.96, 0.0], ["Ru", 2.99, -5.96, 2.99], ["Ru", 2.98, -2.99, -5.96], ["Ru", 2.99, -2.99, -3.0], ["Ru", 2.99, -2.98, 0.0], ["Ru", 2.99, 0.0, 0.01], ["Ru", 5.97, -14.91, -5.97], ["Ru", 5.97, -14.84, -2.96], ["Ru", 5.98, -11.94, -5.99], ["Ru", 5.97, -11.94, -2.98], ["Ru", 5.97, -11.92, 0.01], ["Ru", 5.96, -11.93, 2.98], ["Ru", 5.98, -8.94, -8.95], ["Ru", 5.98, -8.94, -5.98], ["Ru", 5.97, -8.94, -2.98], ["Ru", 5.97, -8.94, 0.0], ["Ru", 5.97, -8.94, 2.98], ["Ru", 5.98, -8.94, 5.96], ["Ru", 5.97, -6.04, -8.92], ["Ru", 5.97, -5.97, -5.98], ["Ru", 5.97, -5.96, -2.99], ["Ru", 5.97, -5.96, 0.0], ["Ru", 5.97, -5.96, 2.98], ["Ru", 5.97, -2.98, -5.97], ["Ru", 5.95, -3.0, -3.01], ["Ru", 5.98, -2.98, -0.01], ["Ru", 5.96, -3.0, 3.0], ["Ru", 5.93, 0.0, -0.02], ["Ru", 8.95, -14.9, -2.98], ["Ru", 8.95, -11.93, -5.97], ["Ru", 8.95, -11.92, -2.99], ["Ru", 8.95, -11.92, 0.01], ["Ru", 8.95, -11.93, 2.97], ["Ru", 8.96, -8.96, -5.96], ["Ru", 8.95, -8.95, -2.99], ["Ru", 8.95, -8.95, 0.0], ["Ru", 8.94, -8.94, 2.97], ["Ru", 8.95, -8.94, 5.96], ["Ru", 8.95, -5.96, -8.95], ["Ru", 8.96, -5.96, -5.97], ["Ru", 8.95, -5.97, -2.99], ["Ru", 8.95, -5.96, -0.01], ["Ru", 8.94, -5.96, 2.97], ["Ru", 8.96, -2.98, -5.97], ["Ru", 8.96, -3.0, -3.01], ["Ru", 8.94, -2.98, 0.0], ["Ru", 8.97, -3.0, 3.0], ["Ru", 9.0, 0.02, -0.01], ["Ru", 11.92, -14.89, -2.96], ["Ru", 11.92, -11.93, -5.97], ["Ru", 11.93, -11.93, -2.98], ["Ru", 11.93, -11.93, 0.0], ["Ru", 11.93, -11.93, 2.98], ["Ru", 11.93, -8.95, -5.97], ["Ru", 11.93, -8.95, -2.99], ["Ru", 11.93, -8.95, -0.01], ["Ru", 11.93, -8.93, 2.98], ["Ru", 11.92, -8.9, 5.93], ["Ru", 11.92, -5.97, -8.94], ["Ru", 11.93, -5.97, -5.97], ["Ru", 11.93, -5.97, -2.98], ["Ru", 11.92, -5.98, -0.02], ["Ru", 11.93, -5.96, 2.98], ["Ru", 11.92, -5.96, 5.96], ["Ru", 11.93, -2.98, -5.97], ["Ru", 11.93, -2.99, -2.99], ["Ru", 11.94, -2.97, 0.01], ["Ru", 11.88, -2.98, 3.01], ["Ru", 11.91, -0.05, -0.04], ["Ru", 11.93, 0.01, 2.98], ["Ru", 14.92, -14.91, -2.99], ["Ru", 14.92, -11.93, -2.99], ["Ru", 14.9, -11.91, 0.02], ["Ru", 14.92, -11.93, 2.99], ["Ru", 14.91, -8.94, -5.98], ["Ru", 14.9, -8.96, -3.01], ["Ru", 14.91, -8.95, 0.0], ["Ru", 14.92, -8.94, 2.98], ["Ru", 14.93, -8.94, 5.96], ["Ru", 14.92, -5.96, -5.97], ["Ru", 14.9, -5.95, -3.0], ["Ru", 14.93, -5.97, -0.02], ["Ru", 14.92, -5.96, 2.99], ["Ru", 14.93, -5.96, 5.97], ["Ru", 14.9, -3.0, -5.96], ["Ru", 14.92, -2.99, -2.99], ["Ru", 14.92, -2.98, 0.01], ["Ru", 14.98, -2.97, 3.01], ["Ru", 14.94, 0.02, -0.02], ["Ru", 14.94, 0.0, 3.0]]}, "notes_on_the_results": {"doubts": ["In LDA a higher range of η moves the value by over 20%."]}, "run_times": ["relaxations with the learned potential PET-MAD, and not DFT, 5 runs (55 to 218 atoms): 28 to 91 s each on 4 vCPUs (AMD EPYC).", "PBEsol relaxation, in VASP, 4 runs (212 to 218 atoms): 563 to 1,891 s each on 32 vCPUs (AMD EPYC, Intel Xeon).", "r²SCAN single point with optical matrix elements, in VASP, 6 runs (212 to 218 atoms): 1,840 to 2,980 s each on 32 vCPUs (AMD EPYC, Intel Xeon).", "PBEsol single point with optical matrix elements, in VASP, 6 runs (212 to 218 atoms): 965 to 2,348 s each on 32 vCPUs (AMD EPYC, Intel Xeon).", "LDA single point with optical matrix elements, in VASP, 6 runs (212 to 218 atoms): 1,242 to 3,006 s each on 32 vCPUs (AMD EPYC, Intel Xeon)."]}